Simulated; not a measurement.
{"formula": "Pb3AlF9·H2O", "space_group": "P-1", "property": "band gap", "method": {"name": "HSE06, without phonons or spin–orbit coupling, but for the values that name the coupling", "program": "dft", "known_error": "In our tests on ten halides of Tl or Pb, HSE06 without spin–orbit coupling missed the measured gap by 0.3 eV on average, either way."}, "notes": ["The change that spin–orbit coupling makes to the gap is from HSE06 made self-consistent with it.", "In our tests on five halides of Tl or Pb, HSE06's gap with the coupling was 0.4 to 1.0 eV narrower than the measured one.", "Coordinates of k are in the reciprocal axes of the conventional cell."], "structure": {"cell": {"a": 5.645, "b": 5.87, "c": 12.663, "alpha": 99.12, "beta": 93.82, "gamma": 90.72}, "sites": [["Pb", "2i", 0.1884, 0.3775, 0.1343], ["Pb", "2i", 0.2301, 0.989, 0.3834], ["Pb", "2i", 0.2533, 0.5557, 0.6192], ["Al", "2i", 0.3011, 0.1218, 0.8074], ["O", "2i", 0.1605, 0.7207, 0.0174], ["H", "2i", 0.1, 0.8395, 0.0717], ["H", "2i", 0.3287, 0.7603, 0.0144], ["F", "2i", -0.0036, 0.2595, 0.51], ["F", "2i", 0.0256, 0.9842, 0.8336], ["F", "2i", 0.1292, 0.3775, 0.7919], ["F", "2i", 0.1617, 0.369, 0.3278], ["F", "2i", 0.231, 0.0185, 0.664], ["F", "2i", 0.3687, 0.2184, 0.9474], ["F", "2i", 0.4422, 0.7234, 0.2283], ["F", "2i", 0.4654, 0.8616, 0.8076], ["F", "2i", 0.4956, 0.2506, 0.5033]], "relaxed_in": "r²SCAN", "starting_structure": "a measured one from the Crystallography Open Database"}, "values": {"band_gap_eV": 6.22, "gap_type": "indirect", "valence_top_at": "zone-boundary point k = (0.5, 0.5, −0.5)", "conduction_bottom_at": "zone-boundary point k = (0, 0, 0.5)", "least_direct_gap_eV": 6.28, "least_direct_gap_at": "zone-boundary point k = (0, 0, 0.5)", "band_gap_with_spin_orbit_eV": 5.74, "gap_type_with_spin_orbit": "indirect, but nearly direct", "least_direct_gap_with_spin_orbit_eV": 5.75}, "ground_state": {"method": "r²SCAN", "program": "dft", "energy_above_hull_meV_per_atom": 0, "band_gap_eV": 5.32, "band_gap_with_spin_orbit_eV": 4.82, "magnetic_order": "none"}, "run_times": {"this_property": ["HSE06 single point with band energies, 2 runs (32 atoms): 33 s (12 k-points, bands at 3 k-points) and 47 s (16 k-points, bands at 4 k-points) on 16 vCPUs (AMD EPYC).", "HSE06+SOC single point with band energies (32 atoms, 12 k-points, bands at 3 k-points): 3.0 min on 32 vCPUs (AMD EPYC).", "Together these used 1.9 vCPU-hours."]}}